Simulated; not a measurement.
{"formula": "Rh3Zn2Sn", "space_group": "P-3m1", "property": "optical response and colour of a metal", "method": {"name": "r²SCAN", "program": "dft", "known_error": "In our tests on 21 metals, its reflectance near 633 nm missed the measured one by 4 percentage points in the median, but by 19 to 28 in copper, TiN and AuAl₂, and in an earlier test by 38 in VN."}, "notes": ["The spectrum is that of independent particles, without local fields or spin–orbit coupling. The free electrons' damping isn't calculated, but taken as 0.1 eV. The transitions between bands are smeared by 0.1 eV, and their lifetimes, which would smooth peaks and dips, are left out.", "A reflectance is a flat surface's at normal incidence, and the colour is that of its mirror reflection in daylight. They and ε are means over polarisations. The film is free-standing and has that mean ε, and the sunlight is AM1.5G. The sphere is far smaller than the wavelength, and a value for a range is a mean over photon energy.", "The lowest plasmon is taken as the first energy at which ε₁ rises through zero with an ε₂ under 2, or under 5 if that zero is sharp. The strongest peak of energy loss can lie far higher. Over 8 eV ε₁ often grazes zero, so the plasmon can be many eV wide, and another zero could have counted. Its energy hasn't been tested against measurement."], "structure": {"cell": {"a": 4.328, "c": 5.324}, "sites": [["Rh", "1a", 0, 0, 0], ["Rh", "2d", "1/3", "2/3", 0.3332], ["Zn", "2d", "1/3", "2/3", 0.8494], ["Sn", "1b", 0, 0, 0.5]], "relaxed_in": "r²SCAN", "starting_structure": "a guess, made by putting other elements into another crystal's structure, and relaxing or resizing it with learned potentials"}, "values": {"unscreened_plasma_energy_of_free_electrons_eV": 4.66, "least_unscreened_plasma_energy_over_polarisations_eV": 4.09, "polarisation_of_plasmon_and_onset": "across c", "lowest_plasmon_eV": 18.07, "interband_onset_eV": null, "reflectance_percent": {"450 nm": 48, "550 nm": 53, "633 nm": 51, "650 nm": 51}, "permittivity_at_633_nm": {"ε1": 2.7, "ε2": 19}, "interband_ε2": {"0.5 eV": 20, "0.75 eV": 17, "1 eV": 19, "1.25 eV": 23, "1.5 eV": 21, "2 eV": 19, "3 eV": 12, "5 eV": 4.7}, "colour_CIELAB": {"L*": 77, "a*": -3, "b*": 4, "C*": 5}, "sunlight_absorbed_by_an_opaque_piece_percent": 45, "daylight_through_a_10_nm_film_percent": 24, "width_of_hyperbolic_range_eV": 0.0, "absorption_of_a_small_sphere_in_water_um2_per_um3": {"400 to 700 nm": 17, "700 to 1350 nm": 6.2}, "mean_interband_ε2_from_800_to_2500_nm": 20}, "ground_state": {"method": "r²SCAN", "program": "dft", "energy_above_hull_meV_per_atom": 0, "magnetic_order": "none"}, "notes_on_the_results": {"notes": ["The free electrons' plasma energy is 4.66 eV (4.9 across c and 4.1 along c). The plasmon is given for light polarised across c, where the crystal conducts best. That polarisation's ε₁ first rises through zero at 1.01 eV, but with an ε₂ of 21 that is too damped to count as a plasmon. The lowest zero that is sharp, or has little loss, is the plasmon at 18.07 eV.", "Up to 8 eV, the mean ε₂ of the transitions between bands has local peaks of 23 at 1.3 eV and 9.8 at 5.6 eV. For light polarised across c, the ε₂ of the transitions between bands is already over 1 at 0.3 eV, the lowest energy that is looked at, so no onset is given. A clear window, in which it stays under 1 just above the plasmon, is looked for only where the plasmon lies under 5 eV.", "Between 0.5 and 5 eV, a small sphere of it in water absorbs with its most prominent peak at 4.12 eV, where its cross-section for each volume is 56 μm² per μm³ and ε is −0.31 + 5.9i for the polarisation that absorbs most. The sphere's plasmon needs ε₁ near −3.5 and a small ε₂.", "From 7.64 eV to 7.91 eV, ε₁ is negative for one polarisation and positive for another, and that is the widest of several such stretches. But to count as hyperbolic it has to be larger in size than ε₂ in both, and no such range is 0.05 eV wide. Within that stretch it comes nearest at 7.81 eV, where ε is 0.88 + 9.2i across c and −0.76 + 8.6i along c."]}, "run_times": {"this_property": ["r²SCAN single point with independent-particle optics (6 atoms, 800 k-points, 88 bands, k·p interpolation between the k-points): 89 s on 4 vCPUs (AMD EPYC)."]}}